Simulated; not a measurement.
{"formula": "CuSeCl", "space_group": "Cmce", "property": "magnetic ground state among collinear orders", "method": {"name": "r²SCAN+rVV10", "program": "dft", "known_error": "On insulators without a U in our tests, it told rightly whether a magnet has a net moment or is an antiferromagnet in 124 of 135, missed measured ordered moments by 0.4 μB on average, and gave an order to 9 of 22 that really have none. Its competing phases and elements may have used any of our builds. Put on one zero, their energies agreed within 0.13 meV per atom in nine of ten, but about one magnetic run in fifty ended in another state."}, "notes": ["The moments are spins alone, and a site's is that within a sphere whose radius is about 0.4 of its atom's shortest bond.", "r²SCAN binds monovalent Cu in halides too weakly against divalent Cu and the metal, by 0.3 to 0.5 eV for each Cu atom in our tests against measurement. So it makes the real CuCl, CuBr and CuI unstable, and halides with less Cu too stable."], "caution": "Some of these results are doubtful; see the notes after them.", "structure": {"cell": {"a": 6.264, "b": 12.848, "c": 6.861}, "sites": [["Cu", "8e", 0.25, 0.0763, 0.25], ["Se", "8f", 0, 0.05, 0.6414], ["Cl", "8f", 0, 0.1768, 0.0941]], "relaxed_in": "r²SCAN+rVV10", "starting_structure": "a calculated one from the Alexandria database"}, "values": {"magnetic_order": "antiferromagnetic", "kind_of_order_is_decided_in_this_method": true, "net_moment_μB_per_formula_unit": 0.0, "site_moments_μB": {"Cu": [0.18, -0.18], "Se": [0.1, -0.1]}, "list_of_orders": [{"order": "the ground state's order (spins opposed in all of the Cu–Cu pairs at 3.98 Å, all of the bridged Cu–Cu pairs at 5.05 Å and none of the Cu–Cu pairs at 5.59 Å)", "energy_meV_per_magnetic_atom": -7.7}, {"order": "spins opposed in all of the Cu–Cu pairs at 3.98 Å, all of the bridged Cu–Cu pairs at 5.05 Å and all of the Cu–Cu pairs at 5.59 Å", "energy_meV_per_magnetic_atom": -5.9}, {"order": "no moments", "energy_meV_per_magnetic_atom": 0}]}, "ground_state": {"method": "r²SCAN+rVV10", "program": "dft", "energy_above_hull_meV_per_atom": 75}, "notes_on_the_results": {"notes": ["By their coarse meshes of k-points, the list's energies can be several meV off.", "Another structure of this formula, one from Alexandria in space group P2_1/c, lies 71 meV per atom below the crystal.", "Spins are parallel out to 3.13 Å, and opposed in all of the Cu–Cu pairs at 3.95 Å and in all at 5.04 Å. The spins form (010) layers 2.0 to 4.5 Å apart, two up and two down.", "This is the lowest state found from 21 collinear starts. The list's distances and energies, per Cu, are from rougher runs with fewer k-points, on the structure relaxed from parallel spins. With the two compared states relaxed and with the full k-points, this state lies 6.7 meV per Cu below the state without moments.", "In r²SCAN+rVV10, a gap as narrow as this crystal's is often half the real one, or less."]}}